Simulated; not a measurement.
{"formula": "(NH4)2CrCl6", "space_group": "Fm-3m", "property": "band gap", "method": {"name": "HSE06, without phonons or spin–orbit coupling", "program": "dft", "known_error": "In our tests on 44 magnetic insulators of 3d metals, HSE06 missed the measured gap, mostly an edge of absorption, by 0.7 eV on average, and was usually too wide."}, "notes": ["The least direct gap is taken within one spin.", "HSE06 can hold up moments and open a false gap in a compound that is really a metal, as many with one d electron or a mixed valence are.", "The remaining notes are on the crystal's structure and ground state.", "r²SCAN+U+rVV10 can choose the wrong magnetic order, or give one to a crystal that really has none."], "caution": "The crystal's structure or ground state is in some doubt; see the notes after the results.", "structure": {"cell": {"a": 9.66}, "sites": [["N", "8c", 0.25, 0.25, 0.25], ["H", "32f", 0.3112, 0.3112, 0.3112], ["Cr", "4a", 0, 0, 0], ["Cl", "24e", 0.2379, 0, 0]], "relaxed_in": "r²SCAN+U+rVV10 (U = 1 eV on Cr)", "starting_structure": "a calculated one, made by putting other elements into a structure from the Materials Project or the Crystallography Open Database and relaxing it with the learned potential PET-OMat"}, "values": {"band_gap_eV": 1.24, "gap_type": "between opposite spins", "valence_top_at": "Γ", "conduction_bottom_at": "Γ", "least_direct_gap_eV": 1.25, "least_direct_gap_at": "Γ", "sizes_of_the_largest_moments_within_atomic_spheres_μB": {"Cr": 2.02}}, "ground_state": {"method": "r²SCAN+U+rVV10", "program": "dft", "energy_above_hull_meV_per_atom": 31, "band_gap_eV": 0.06, "magnetic_order": "ferromagnetic", "kind_of_order_is_decided_in_this_method": false}, "notes_on_the_results": {"notes": ["The valence top is in the minority spin, and the conduction bottom in the other.", "The remaining notes are on the crystal's structure and ground state.", "The magnetic order is undecided, since the lowest states are too close to rank with confidence.", "The Cr ions lie on a symmetry axis and, by a rough count from the net moment, may have their d level partly filled, and no run started from a Jahn–Teller distortion that alternates from ion to ion. So r²SCAN+U+rVV10 could have missed a gap that needs such a distortion, or an order of the orbitals or charges."]}, "run_times": {"this_property": ["HSE06 single point with band energies, 2 runs (17 atoms, 3×3×3 k-mesh, bands at 3 k-points, spin-polarised): 26 to 32 s each on 16 vCPUs."]}}